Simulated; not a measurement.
{"material": "amorphous SiO₂/largely crystalline HfO₂ with an oxide layer of 75% Sn and 25% Al", "family": "dipole layers between amorphous silica and largely crystalline hafnia", "design": {"dopant": "Sn", "codopant": "Al", "share": 25}, "added_cations_1e14_per_cm2": {"Al": 1.81, "Sn": 5.44}, "method": "Learned potentials made this structure. NEP89 quenched the two films, and PET-MAD relaxed them, and then, with every mass set to 25 u, melted the middle of the stack at 5000 K, held it at 3200 K for 4.5 ps, cooled it to 1400 K in 9 ps and then to 100 K, and relaxed it. r²SCAN at 500 eV (PAW, Γ point, dipole correction) then relaxed it for up to 12 steps, towards 0.12 eV/Å. Atoms tagged 0 stayed where the potentials put them, and those tagged 2 moved as one body. The undoped stacks' and crystalline oxides' values were calculated beforehand in the DFT code, with the same PAW files. A threshold shift is the vacuum step of a blank, which is the same stack with a layer of HfO₂, less this stack's.", "check_against_measurements": "This method missed its check: for six elements, differences between mean shifts were 0.32 V off, where 0.25 was allowed and predicting no change gives 0.44. That supports a large change's direction, and not its size. The other quantities are unchecked. Measured with Al alone, in other stacks: +40 mV for each 10¹⁴/cm² (Suarez-Segovia et al., IEEE Electron Device Letters), and +0.12 V for 0.56 nm of its oxide (Zheng et al., IEEE Transactions on Electron Devices, 2022). No measured shift was compared for Sn.", "limits": "There is no silicon channel, gate metal or fixed charge, and the layer was put at the interface by hand. The potentials have no explicit long-range electrostatics. PET-MAD's energies favour large dipoles more than r²SCAN's do, so it probably exaggerates differences between layers. The slab's free faces can set its gap. The melt's height is fixed by an assumed volume for each oxide, which the added thickness mostly repeats.", "note": "This is one small glass. Its step scatters from glass to glass by 0.6 to 1.2 V, depending on the layer, so only the mean of many is a prediction. A state's shares are as the DFT code divides it among the atoms, and another division would give other shares.", "zero_of_the_shifts": "The blank only adds HfO₂ to HfO₂, which should shift nothing, yet its vacuum step lies 0.26 ± 0.05 V from that of the stack with no layer, for an unknown cause. So the zero of these shifts is unsure by about that much, and those from the blank were mostly more negative than the measured ones.", "threshold_shift_of_all_cells_V": {"mean": 0.015, "standard_error": 0.067, "cells": 117, "mean_from_the_stack_with_no_layer": 0.282}, "r2SCAN": {"vacuum_step_hafnia_less_silica_eV": -1.784, "slab_gap_eV": 3.109, "highest_filled_state_shares": {"Si": 0.0, "O": 0.95, "Hf": 0.05, "Sn": 0.0, "Al": 0.0}, "lowest_empty_state_shares": {"Si": 0.0, "O": 0.51, "Hf": 0.42, "Sn": 0.06, "Al": 0.0}, "threshold_shift_V": 0.623, "largest_force_left_eV_per_angstrom": 0.103, "dopants": {"Al": {"effective_coordination_number": 4.63, "oxygen_bond_angstrom": 1.843, "share_of_its_oxygens_on_Si": 0.0, "share_of_its_oxygens_on_Hf": 0.75}, "Sn": {"effective_coordination_number": 5.24, "oxygen_bond_angstrom": 2.051, "share_of_its_oxygens_on_Si": 0.2, "share_of_its_oxygens_on_Hf": 0.73}}, "Si_O_Si_bridges": 43, "oxygens_on_one_Si": 10, "O_O_bonds": 0}, "structure_from_the_learned_potentials": {"cell_angstrom": [10.5, 10.5, 30.0], "elements": "Si Si O O Si O Si O Si Si O O O O O O Si O O Si O O Si O O O O O Si O O O O Si O O Si Si O O Si O Si Si O O Si Si O O O O O O Si O O O O O O O Si O O Si O Si Si O O Si O O O O O O Hf O Hf O O O Hf O O O O O O O Hf O O Hf O O O Hf O Hf Hf Hf Hf O Hf O Hf Hf O Hf O O O O O Hf O O Hf Hf O O Hf Hf O O O O O O O O O Hf Hf O O O Hf O Hf Hf Sn Al Sn Sn O O Sn O O O O O Al O O Sn O O O Sn O O O", "tags": "01010000111000011101111001001111111001100001110001010110001110011110111022211112211121111122122211112122122121122121211221212111121112221121111211111111111111111111111", "positions_angstrom": [[4.026, 0.804, 6.465], [7.646, 4.691, 13.369], [7.85, 9.579, 5.618], [7.42, 6.894, 10.416], [6.425, 9.243, 6.376], [7.815, 1.216, 8.832], [9.622, 6.257, 6.294], [5.628, 2.714, 9.112], [4.555, 8.404, 10.723], [2.51, 2.589, 11.087], [4.706, 9.693, 18.943], [0.784, 2.546, 5.774], [5.471, 4.987, 5.825], [0.204, 5.222, 5.593], [9.85, 6.064, 7.912], [5.19, 7.757, 9.369], [7.067, 2.326, 9.717], [1.388, 9.981, 9.726], [6.724, 6.075, 7.886], [6.229, 6.496, 9.36], [10.332, 4.5, 10.065], [3.641, 3.666, 10.629], [9.23, 3.675, 10.876], [9.876, 7.841, 5.947], [8.093, 5.905, 5.784], [4.689, 10.036, 10.829], [2.8, 4.302, 5.713], [1.184, 4.244, 7.786], [8.01, 8.709, 14.155], [6.848, 1.753, 11.213], [1.65, 6.148, 9.5], [2.116, 1.974, 9.629], [7.832, 1.816, 13.622], [4.659, 3.993, 9.427], [5.492, 5.232, 10.03], [3.598, 0.368, 7.998], [8.024, 10.09, 8.742], [1.687, 7.032, 10.882], [7.054, 6.141, 13.049], [4.524, 2.376, 6.308], [1.084, 0.961, 6.077], [5.212, 10.276, 5.992], [9.383, 9.387, 6.188], [7.046, 7.298, 11.949], [8.828, 4.369, 12.288], [3.058, 1.31, 11.902], [1.238, 4.073, 6.174], [2.177, 0.593, 8.787], [4.113, 4.438, 7.966], [5.296, 1.18, 13.075], [6.049, 7.687, 5.978], [3.034, 7.94, 10.832], [2.629, 0.649, 5.596], [5.5, 7.839, 11.949], [6.497, 2.16, 12.73], [6.734, 9.429, 7.978], [9.28, 9.691, 7.794], [1.032, 0.646, 7.664], [7.962, 3.658, 9.839], [1.513, 3.244, 12.169], [0.312, 7.896, 10.741], [10.432, 10.447, 5.495], [4.257, 4.004, 6.408], [8.096, 8.375, 12.562], [8.219, 4.629, 14.868], [0.024, 9.474, 10.539], [8.892, 9.7, 10.115], [0.467, 5.274, 8.806], [4.226, 0.285, 12.231], [7.89, 7.865, 18.277], [0.136, 10.115, 12.016], [6.55, 6.152, 6.291], [5.453, 9.714, 23.693], [7.919, 8.295, 22.35], [2.903, 9.838, 23.806], [8.751, 10.182, 14.297], [2.206, 8.173, 18.283], [0.218, 1.12, 21.834], [4.129, 5.134, 16.194], [10.426, 9.866, 23.849], [9.755, 1.291, 23.496], [5.709, 4.434, 19.114], [0.049, 8.126, 21.72], [10.246, 6.504, 16.99], [9.522, 4.629, 23.363], [0.298, 1.184, 18.62], [2.358, 6.508, 16.446], [5.235, 8.394, 21.502], [0.779, 3.383, 16.364], [2.972, 4.663, 18.01], [3.014, 6.495, 23.734], [7.943, 4.443, 22.179], [4.518, 8.475, 14.584], [0.518, 2.954, 23.643], [8.388, 6.321, 23.824], [6.674, 9.899, 22.123], [8.086, 4.961, 17.995], [2.924, 4.31, 14.7], [8.545, 10.376, 17.083], [1.366, 6.159, 18.261], [5.482, 1.239, 21.887], [3.587, 8.414, 19.824], [4.158, 8.177, 23.244], [1.848, 2.95, 22.117], [4.731, 0.424, 17.404], [2.67, 8.204, 21.83], [1.559, 9.901, 22.2], [10.124, 6.581, 19.612], [4.21, 0.991, 23.497], [8.608, 0.825, 18.942], [2.106, 8.261, 14.649], [9.58, 7.97, 23.401], [0.328, 6.381, 23.705], [0.254, 4.322, 18.638], [2.748, 4.742, 21.889], [9.922, 9.299, 18.954], [5.735, 1.681, 24.505], [1.228, 3.411, 14.16], [6.551, 1.332, 18.413], [8.605, 2.901, 24.205], [6.884, 6.269, 22.306], [9.19, 4.684, 19.872], [7.993, 0.811, 22.775], [7.608, 6.364, 20.359], [4.277, 4.878, 23.398], [3.856, 4.828, 19.942], [7.879, 10.01, 20.323], [0.005, 1.853, 14.321], [3.848, 9.311, 16.317], [3.434, 2.955, 23.567], [3.79, 9.621, 13.207], [5.23, 5.068, 21.653], [5.34, 3.568, 16.529], [5.506, 6.707, 23.68], [2.688, 1.086, 21.975], [1.641, 6.405, 22.136], [6.741, 3.232, 17.84], [1.928, 9.825, 20.143], [5.966, 4.234, 24.185], [2.438, 3.176, 20.043], [9.604, 4.627, 16.297], [5.561, 6.413, 16.732], [8.866, 8.093, 20.124], [6.795, 2.748, 23.265], [9.424, 8.469, 16.942], [2.228, 8.428, 16.424], [9.616, 1.02, 12.818], [2.047, 6.346, 14.211], [6.339, 3.726, 13.049], [0.078, 4.69, 21.618], [1.6, 2.725, 18.178], [2.325, 6.319, 20.109], [1.723, 6.206, 12.26], [3.059, 1.45, 17.621], [9.619, 2.139, 11.182], [0.331, 5.151, 14.533], [1.032, 9.989, 18.601], [8.81, 7.785, 15.197], [5.962, 0.757, 15.865], [7.867, 1.047, 15.576], [8.408, 2.653, 16.677], [4.701, 6.747, 19.368], [8.514, 2.783, 19.591], [6.495, 6.368, 18.448], [4.127, 6.519, 14.491], [0.756, 9.427, 16.812], [6.46, 8.792, 14.567]]}, "structure_after_r2SCAN": {"cell_angstrom": [10.5, 10.5, 30.0], "elements": "Si Si O O Si O Si O Si Si O O O O O O Si O O Si O O Si O O O O O Si O O O O Si O O Si Si O O Si O Si Si O O Si Si O O O O O O Si O O O O O O O Si O O Si O Si Si O O Si O O O O O O Hf O Hf O O O Hf O O O O O O O Hf O O Hf O O O Hf O Hf Hf Hf Hf O Hf O Hf Hf O Hf O O O O O Hf O O Hf Hf O O Hf Hf O O O O O O O O O Hf Hf O O O Hf O Hf Hf Sn Al Sn Sn O O Sn O O O O O Al O O Sn O O O Sn O O O", "tags": "01010000111000011101111001001111111001100001110001010110001110011110111022211112211121111122122211112122122121122121211221212111121112221121111211111111111111111111111", "positions_angstrom": [[4.026, 0.804, 6.465], [7.685, 4.628, 13.359], [7.85, 9.579, 5.618], [7.43, 6.849, 10.393], [6.425, 9.243, 6.376], [7.815, 1.216, 8.832], [9.622, 6.257, 6.294], [5.628, 2.714, 9.112], [4.568, 8.358, 10.733], [2.532, 2.55, 11.064], [4.79, 9.48, 18.874], [0.784, 2.546, 5.774], [5.471, 4.987, 5.825], [0.204, 5.222, 5.593], [9.85, 6.064, 7.912], [5.193, 7.734, 9.373], [7.065, 2.323, 9.71], [1.408, 9.956, 9.711], [6.724, 6.075, 7.886], [6.227, 6.47, 9.353], [10.346, 4.499, 10.069], [3.647, 3.642, 10.63], [9.252, 3.643, 10.853], [9.876, 7.841, 5.947], [8.093, 5.905, 5.784], [4.743, 9.98, 10.849], [2.8, 4.302, 5.713], [1.184, 4.244, 7.786], [8.069, 8.606, 14.088], [6.848, 1.734, 11.2], [1.662, 6.153, 9.466], [2.099, 1.974, 9.614], [7.844, 1.719, 13.588], [4.656, 3.985, 9.422], [5.485, 5.218, 10.036], [3.598, 0.368, 7.998], [8.024, 10.09, 8.742], [1.696, 7.004, 10.858], [7.099, 6.082, 13.034], [4.524, 2.376, 6.308], [1.084, 0.961, 6.077], [5.212, 10.276, 5.992], [9.383, 9.387, 6.188], [7.066, 7.23, 11.923], [8.858, 4.301, 12.284], [3.09, 1.258, 11.856], [1.238, 4.073, 6.174], [2.177, 0.593, 8.787], [4.113, 4.438, 7.966], [5.297, 1.154, 13.074], [6.049, 7.687, 5.978], [3.046, 7.913, 10.864], [2.629, 0.649, 5.596], [5.509, 7.762, 11.96], [6.508, 2.112, 12.721], [6.734, 9.429, 7.978], [9.28, 9.691, 7.794], [1.032, 0.646, 7.664], [7.969, 3.649, 9.839], [1.52, 3.162, 12.151], [0.325, 7.874, 10.734], [10.432, 10.447, 5.495], [4.257, 4.004, 6.408], [8.124, 8.311, 12.493], [8.254, 4.537, 14.858], [0.041, 9.45, 10.515], [8.901, 9.696, 10.116], [0.467, 5.274, 8.806], [4.251, 0.24, 12.229], [7.964, 7.656, 18.189], [0.178, 10.086, 11.997], [6.55, 6.152, 6.291], [5.524, 9.488, 23.603], [7.99, 8.069, 22.26], [2.975, 9.612, 23.716], [8.808, 10.074, 14.22], [2.266, 7.982, 18.198], [0.283, 0.904, 21.743], [4.205, 4.973, 16.105], [10.498, 9.639, 23.759], [9.826, 1.065, 23.406], [5.788, 4.225, 19.043], [0.122, 7.905, 21.641], [10.293, 6.311, 16.932], [9.593, 4.402, 23.273], [0.378, 0.953, 18.532], [2.421, 6.321, 16.367], [5.299, 8.171, 21.416], [0.877, 3.183, 16.318], [3.06, 4.474, 17.93], [3.086, 6.269, 23.644], [8.014, 4.217, 22.089], [4.585, 8.316, 14.48], [0.59, 2.728, 23.552], [8.459, 6.095, 23.734], [6.746, 9.673, 22.033], [8.149, 4.752, 17.936], [3.013, 4.14, 14.626], [8.6, 10.182, 17.008], [1.433, 5.952, 18.181], [5.554, 1.013, 21.797], [3.66, 8.204, 19.739], [4.229, 7.951, 23.154], [1.919, 2.724, 22.027], [4.799, 0.21, 17.329], [2.742, 7.978, 21.74], [1.631, 9.675, 22.11], [10.201, 6.361, 19.564], [4.281, 0.765, 23.407], [8.676, 0.612, 18.867], [2.188, 8.069, 14.559], [9.651, 7.744, 23.311], [0.399, 6.154, 23.615], [0.321, 4.118, 18.555], [2.82, 4.516, 21.799], [9.992, 9.08, 18.867], [5.807, 1.455, 24.414], [1.308, 3.226, 14.138], [6.63, 1.138, 18.352], [8.677, 2.674, 24.115], [6.955, 6.043, 22.216], [9.255, 4.465, 19.796], [8.065, 0.585, 22.685], [7.665, 6.17, 20.273], [4.349, 4.652, 23.308], [3.927, 4.617, 19.848], [7.952, 9.793, 20.246], [-0.032, 1.773, 14.282], [3.931, 9.107, 16.238], [3.505, 2.729, 23.477], [3.827, 9.587, 13.226], [5.307, 4.832, 21.568], [5.405, 3.403, 16.455], [5.578, 6.481, 23.59], [2.759, 0.86, 21.885], [1.713, 6.179, 22.045], [6.797, 3.032, 17.748], [1.994, 9.606, 20.064], [6.037, 4.008, 24.094], [2.496, 2.956, 19.95], [9.673, 4.422, 16.239], [5.642, 6.256, 16.642], [8.944, 7.878, 20.042], [6.866, 2.522, 23.175], [9.486, 8.276, 16.854], [2.297, 8.235, 16.327], [9.61, 0.969, 12.749], [2.125, 6.157, 14.119], [6.371, 3.672, 13.071], [0.158, 4.464, 21.538], [1.661, 2.5, 18.106], [2.401, 6.108, 20.019], [1.729, 6.111, 12.195], [3.131, 1.233, 17.557], [9.643, 2.102, 11.134], [0.416, 4.962, 14.5], [1.108, 9.756, 18.508], [8.897, 7.659, 15.088], [6.027, 0.625, 15.816], [7.932, 0.882, 15.514], [8.487, 2.479, 16.61], [4.772, 6.535, 19.276], [8.623, 2.559, 19.535], [6.567, 6.168, 18.353], [4.203, 6.352, 14.396], [0.818, 9.214, 16.716], [6.528, 8.685, 14.534]]}, "run_times": ["melt and quench of 2 cells with the learned potential PET-MAD, 64 runs (167 atoms): 3,048 to 6,376 s each on 4 vCPUs (AMD EPYC, Intel Xeon).", "r²SCAN relaxation, 128 runs (167 atoms): 121 to 1,069 s each on 16 vCPUs (AMD EPYC, Intel Xeon).", "HSE06 single point, 2 runs (167 atoms): 649 to 962 s each on 16 vCPUs (Intel Xeon)."]}